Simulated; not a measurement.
{"formula": "AgMgAsO4", "space_group": "I-4", "property": "point defect", "of": {"defect": "interstitial H"}, "method": {"name": "r²SCAN supercell at one k-point, searched from several starting structures in PBEsol, corrected for its size, and set against HSE06's band edges", "program": "VASP 6.6.1, with our DFT code for the band edges and the permittivity, and pydefect 0.10.1 for the correction"}, "notes": ["Charges from +1 to −1 were calculated, in a supercell of 56 atoms whose images lie 10.5 Å apart. There, at one mean-value k-point, away from Γ, VASP relaxed eleven defect structures with PBEsol, and then, with r²SCAN, the best at each charge that the defect held. A relaxation stops, often at its first step in the second functional, once it is predicted to gain under 4 meV more in the first or 8 meV in the second, and that gain is counted. One that runs out of steps may have up to 50 meV left. The size correction (after Kumagai and Oba) uses a static permittivity of 5.5 to 7.8 by axis.", "Only its likeliest places were calculated, so a lower one may have been missed. Only the nearest neighbours are listed, so longer bonds may be left out. HSE06 often makes so wide a gap too narrow, by a few tenths of an eV or, in the widest, by over 2 eV, so levels may lie further from one edge or both than is given, and one just inside the true gap may be missed. The edges' error also passes into the formation energies of charged states, and of those with a shallow or localised carrier.", "The remaining notes are on the crystal's structure and ground state.", "r²SCAN puts Cu's and Ag's filled d levels too high, so such a compound's gap is typically 0.8 to 1.5 eV too narrow, and can close."], "caution": "Some of these results are doubtful; see the notes after them.", "values": {"host_band_gap_eV": 3.52, "stable_charges": null, "transition_levels": [{"charges": "+1/0", "above_valence_band_eV": null, "below_conduction_band_eV": null}, {"charges": "0/-1", "above_valence_band_eV": null, "below_conduction_band_eV": null}], "formation_energy_with_fermi_level_at_valence_band_top_eV": {"+1": -0.61, "0": null, "-1": 4.4}, "formation_energy_with_fermi_level_in_mid_gap_eV": null, "growth_for_these_energies": {"chemical_potentials_from_elements_at_0_K_eV": {"H": -1.17}, "in_equilibrium_with": ["the phases into which the crystal would decompose, in its place", "elemental Ag", "solid AgMg₄(AsO₄)₃ (structure by analogy)", "solid Ag₃AsO₄ (structure by analogy)", "solid MgAs₂O₆ (structure by analogy)", "solid Mg₂As₂O₇·2H₂O"]}, "unpaired_electrons": {"+1": 0, "0": 1, "-1": 0}}, "structure": {"cell": {"a": 5.25, "c": 7.857}, "sites": [["Ag", "2a", 0, 0, 0], ["Mg", "2b", 0, 0, 0.5], ["As", "2c", 0, 0.5, 0.25], ["O", "8g", 0.1494, 0.2806, 0.3713]], "relaxed_in": "r²SCAN", "starting_structure": "a calculated one from the Alexandria database"}, "ground_state": {"method": "r²SCAN", "program": "our DFT code", "energy_above_hull_meV_per_atom": 55, "magnetic_order": "none"}, "notes_on_the_results": {"notes": ["Aligned by the mean electrostatic potential, HSE06's valence-band top lies 0.94 eV below r²SCAN's, and its conduction-band bottom 0.45 eV above r²SCAN's, whose gap is 2.12 eV with the supercell's settings. Unless it is said below, a deep level stays put while those edges move, so its depth changes by that edge's shift.", "At a charge of +1, it has 1 O at 0.99 Å. At a charge of −1, it has 1 O at 0.98 Å, and one O atom has moved 1.2 Å towards it. At a charge of 0 the defect has the localised electron. 28% of its orbital is on one As, with 57% in all on four O nearby. The As's 4 bonds to O, of 1.67 to 1.82 Å, lengthen by between 0.04 and 0.42 Å.", "By these energies the crystal can't form from O₂ at 1000 K and 1 bar (−1.10 eV for O), so, of the growths that its competing phases allow, the one that needs the least of that gas is taken, whether or not it is the best. These energies put the crystal 55 meV per atom above its competing phases of other formulas, so it is taken as level with them, which narrows the chemical potentials' range or fixes them. From H₂ gas at 1000 K and 1 bar, whatever else that would form, H⁺ costs −1.06 eV with the Fermi level at the valence-band top.", "The following capture's numbers are only for information, and aren't settled, since the energy of one of its two charges isn't. At a charge of 0 the defect can capture a hole from the valence-band top, which frees 2.46 eV. The atoms then move, by 5.6 amu^½ Å in mass-weighted distance, and give 1.85 eV to phonons, so the emission peaks at 0.60 eV. Of that relaxation, 0.35 eV is the correction for the cell's size, mostly for the ions' polarisation beyond it. The motion and its forces are only those within the cell. By the forces that set off that motion, the phonons' mean energy is 40 meV, and so the Huang–Rhys factor is 46. That makes the band 0.64 eV wide at half its height in the cold, and 0.80 eV at 300 K. The two states' parabolas cross 0.05 eV up, which is the classical barrier to capture without light. Any error in HSE06's gap passes into these energies.", "In r²SCAN the lowest state at a charge of −1 came from the proton's own structure, and lies 1.26 eV below the best from the other starting structures. From +1 to that state the H stays bonded to O, and one As–O bond lengthens from 1.82 to 2.67 Å.", "At a charge of 0 the electron is loosely trapped. In our tests such ones came out up to 1.1 eV deeper than in HSE06, so that charge's energy and levels aren't settled. That charge may be the lowest in mid-gap, so the energy there isn't settled. H is bonded at −1 as it is at +1, so it isn't a hydride there, and the two electrons are on the host.", "These numbers aren't settled, and are only for information. The charges that came out stable are +1, 0 and −1. With the Fermi level at the valence-band top, the formation energy came out at 1.85 eV at a charge of 0. A localised carrier's energy is from an orbital of the distorted cell without it, and moves with its band edge from r²SCAN to HSE06. Counted from the valence-band top, the runs put the level (+1/0) at 2.46 eV and the level (0/−1) at 2.55 eV. In mid-gap the formation energy came out at 1.15 eV.", "Steam and hydrogen's other gaseous compounds are counted only as solids at 0 K, so in a crystal that hydrogen reduces easily the true formation energy is higher. With the Fermi level less than 0.61 eV above the valence-band top its energy is below zero, so it would form until it had pushed the Fermi level back. No growth is in equilibrium with so unstable a crystal. Its own atoms' chemical potentials are on average 0.06 eV higher than those that are used, and one element's may be many times that, which would shift the formation energies, but not the levels."], "on_the_method": {"known_error": "This sort of defect wasn't checked systematically, but donors' levels deeper than 0.1 eV were 0.4 eV from measured ones on average, and anion vacancies' 0.6 eV; formation energies were 0.5 eV off for Schottky and Frenkel pairs, nearly all in halides, and a like calculation of neutral oxygen vacancies was 0.8 eV off."}}, "run_times": {"this_property": ["Our DFT code, r²SCAN single point (7 atoms, 72 k-points): 6 s on 4 vCPUs (AMD EPYC).", "Our DFT code, HSE06 single point with band energies (7 atoms, 5×5×5 k-mesh, bands at 1 k-point): 24 s on 16 vCPUs (AMD EPYC).", "Our DFT code, r²SCAN single point with band energies (7 atoms, 6×6×6 k-mesh, bands at 4 k-points): 8 s on 4 vCPUs (AMD EPYC).", "Our DFT code, r²SCAN DFPT Γ-point phonons, permittivity and Born charges with their ground state (7 atoms, 5×5×5 k-mesh, further k-points of its own for the field's response): 15 s on 16 vCPUs (AMD EPYC).", "pydefect, finite-size charge corrections, 15 runs: 2 to 3 s each on 4 vCPUs (AMD EPYC), summing to 32 s.", "Its runs, timed or not, include those on the perfect crystal, and any on an element, but not those behind its hull of competing phases."]}}